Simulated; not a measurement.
{"formula": "YScRu", "space_group": "P-62m", "property": "plasma frequency and Fermi velocity", "method": {"name": "r²SCAN", "program": "The DFT code and BoltzTraP2 26.3.1", "known_error": "In our tests on 28 metals, its plasma frequencies missed the measured ones by 13% in the median and were mostly too high, most of all in the magnets Fe and FeSn, at 1.7 and 2.6 times the measured."}, "notes": ["BoltzTraP2 interpolated the bands from 252 irreducible k-points. The sums over the Fermi surface are at 300 K, without spin–orbit coupling. The plasma frequency is Drude's, unscreened. All electrons are taken to have one mean free path λ, which isn't calculated. Correlations that make electrons heavier are left out."], "caution": "Some of these results are doubtful; see the notes after them.", "structure": {"cell": {"a": 7.342, "c": 4.139}, "sites": [["Y", "3f", 0.4167, 0, 0], ["Sc", "3g", 0.7503, 0, 0.5], ["Ru", "1a", 0, 0, 0], ["Ru", "2d", "1/3", "2/3", 0.5]], "relaxed_in": "r²SCAN", "starting_structure": "a calculated one from the Alexandria database"}, "values": {"plasma_frequency_eV": 1.29, "rms_fermi_velocity_1e5_m_per_s": 2.67, "resistivity_times_mean_free_path_1e-16_ohm_m2": 82.9, "lowest_plasma_frequency_eV": 1.14, "highest_plasma_frequency_eV": 1.36, "resistivity_times_mean_free_path_along_best_axis_1e-16_ohm_m2": 76.9, "resistivity_times_mean_free_path_along_worst_axis_1e-16_ohm_m2": 98.2}, "ground_state": {"method": "r²SCAN", "program": "dft", "energy_above_hull_meV_per_atom": 44, "magnetic_order": "none"}, "notes_on_the_results": {"notes": ["The plasma frequency is 1.36 eV in the ab plane and 1.14 along c, with a root mean square of 1.29. On their own k-mesh, these sums have 0.19 states per eV and atom at the Fermi level.", "The resistivity times λ is 76.9 × 10⁻¹⁶ Ω m² in the ab plane and 98.2 along c, with a harmonic mean of 82.9.", "In this method it has few carriers, whose number rests on a slight overlap of the bands, so these figures are only rough."]}, "run_times": {"this_property": ["r²SCAN single point with band energies, 2 runs (9 atoms, 270 k-points): 21 s (bands at 48 k-points) and 33 s (bands at 108 k-points) on 4 vCPUs (AMD EPYC).", "r²SCAN single point with band energies, 3 runs (9 atoms, 270 k-points): from 17 s (bands at 252 k-points) to 23 s (bands at 320 k-points) on 16 vCPUs (AMD EPYC), summing to 63 s.", "BoltzTraP2, band interpolation and Boltzmann transport, 3 runs (9 atoms, 6 bands): from 3 s (48 irreducible k-points) to 4 s (108 irreducible k-points) on 4 vCPUs (AMD EPYC), summing to 10 s.", "Together these used 21 vCPU-minutes."]}}